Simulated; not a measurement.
{"formula": "Ta2Ru6B", "space_group": "Fm-3m", "property": "relaxed structure and formation energy", "method": {"name": "r²SCAN", "program": "dft", "known_error": "On alloys and other crystals with few anions or none in our tests, it missed measured formation enthalpies by 0.05 eV per atom and volumes by 1.5% on average. Its competing phases and elements may have used one too. Put on one zero, their energies agreed within 0.13 meV per atom in nine of ten, but about one magnetic run in fifty ended in another state."}, "notes": ["A learned potential took the relaxation's first steps, and DFT finished it. No distortion of lower symmetry was looked for, except any that an order of spins or orbitals brings, so the crystal may be unstable against one.", "The values with spin–orbit coupling rest on a further run, with no atom moved. All the others leave it out.", "The hull is built from a list of measured and predicted phases of these elements, in the same method. Most of those were relaxed by a learned potential and then loosely by DFT, which in a few left the potential's cell as it was.", "In our tests the cohesive energies of 22 transition metals missed by 0.4 eV per atom on average, and a compound carries its elements' errors in proportion.", "The states at the Fermi level are averaged over about 0.1 eV.", "The formation energy is relative to bcc Ta, hcp Ru and α-rhombohedral B.", "Our list of phases has no other structure of this formula, so none was compared."], "values": {"formation_energy_eV_per_atom": -0.37, "energy_above_hull_meV_per_atom": 13, "cohesive_energy_eV_per_atom": 7.02, "band_gap_eV": 0.0, "states_at_fermi_level_per_eV_per_atom": 0.63, "unenhanced_sommerfeld_coefficient_mJ_per_K2_per_mol_of_atoms": 1.48, "density_g_per_cm3": 13.2, "volume_Å3_per_atom": 13.68, "magnetic_order": "none", "formation_energy_with_spin_orbit_eV_per_atom": -0.371, "band_gap_with_spin_orbit_eV": 0.0, "states_at_fermi_level_with_spin_orbit_per_eV_per_atom": 0.63, "dimensions_of_bonding": 3, "is_polar": false, "nearest_neighbours_Å": {"Ru–B": 2.05, "Ta–Ru": 2.79}, "neighbours": {"Ta": "12 Ru at 2.79 Å [cuboctahedron]", "Ru": "1 B at 2.05 Å, 8 Ru (4 at 2.69 and 4 at 2.90 Å) and 4 Ta at 2.79 Å", "B": "6 Ru at 2.05 Å [BRu₆ octahedron]"}, "shortest_distances_of_other_pairs_Å": {"Ta–Ta": 3.95}, "lowest_mixture_of_other_formulas": [{"formula": "Ta3Ru5B2", "space_group": "P4/mbm", "share_of_atoms": 0.556, "formation_energy_eV_per_atom": -0.583, "structure_is_from": "the Materials Project"}, {"formula": "Ru", "share_of_atoms": 0.296}, {"formula": "Ta3Ru5", "space_group": "Pbam", "share_of_atoms": 0.148, "formation_energy_eV_per_atom": -0.401, "structure_is_by_analogy": true}], "energy_above_that_mixture_meV_per_atom": 13}, "structure": {"cell": {"a": 7.897}, "sites": [["Ta", "8c", 0.25, 0.25, 0.25], ["Ru", "24e", 0.2595, 0, 0], ["B", "4a", 0, 0, 0]], "relaxed_in": "r²SCAN", "before_relaxation": {"source": "a calculated one from the Open Quantum Materials Database", "space_group": "Fm-3m", "cell": {"a": 7.952}, "sites": [["Ta", "8c", 0.25, 0.25, 0.25], ["Ru", "24e", 0.2596, 0, 0], ["B", "4a", 0, 0, 0]]}}, "notes_on_the_results": {"notes": ["The relaxed crystal is itself among the listed phases, one from OQMD.", "No lower state came from starting with parallel or opposed spins."]}, "run_times": {"relaxation_and_ground_state": ["The learned potential PET-MAD, first guess at the structure, which DFT may not use (9 atoms): 10 s on 4 vCPUs (Intel Xeon).", "r²SCAN single point, 10 runs (9 atoms): from 6 s (7×7×7 k-mesh, light settings) to 23 s (7×7×7 k-mesh, spin-polarised, light settings) on 4 vCPUs (AMD EPYC), summing to 1.9 min.", "r²SCAN single point, 3 runs (18 atoms, spin-polarised, light settings): from 12 s (256 k-points) to 12 s (216 k-points) on 16 vCPUs (AMD EPYC), summing to 36 s.", "r²SCAN relaxation (9 atoms, 7×7×7 k-mesh, 4 steps): 11 s on 4 vCPUs (AMD EPYC).", "r²SCAN single point with band energies (9 atoms, 7×7×7 k-mesh, bands at 72 k-points): 11 s on 4 vCPUs (AMD EPYC).", "r²SCAN single point with density of states (9 atoms, 6×6×6 k-mesh, 12×12×12 k-mesh for the density of states): 10 s on 4 vCPUs (AMD EPYC).", "r²SCAN+SOC single point with density of states (9 atoms, 6×6×6 k-mesh, 12×12×12 k-mesh for the density of states): 11 s on 16 vCPUs (AMD EPYC).", "Together these used 23 vCPU-minutes."]}}